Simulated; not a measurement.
{"formula": "K2Np2O7", "space_group": "Imma", "property": "electric field gradients and quadrupole couplings", "method": {"name": "r²SCAN+U (U = 1 eV on Np)", "program": "dft", "known_error": "In our tests on 74 crystals, none a known magnet or with a U, 83 quadrupole couplings lay typically 10% from the measured ones, but small ones can be far off, and in four salts with nearly degenerate d orbitals Fe's Mössbauer splittings were mostly 1.6 to 3 times too large."}, "notes": ["The gradients are for atoms at rest. Vzz is the tensor's principal value of largest size. A coupling is the size of eQVzz/h, for the isotope's tabulated quadrupole moment Q (Stone, IAEA, INDC(NDS)-0833, 2021). A site's number counts its element's sites in the structure's order.", "Spin–orbit coupling is left out, which can move the gradients at and beside Np. In our tests it moved some heavy elements' by next to nothing, and Bi's in Bi₂Se₃ by over half.", "The gradients are those of the magnetic state, whose order, uneven filling of the orbitals or slight distortion can give a site a gradient or an asymmetry that the structure's symmetry forbids. Where it makes a site's atoms differ, the largest is given. An NQR line leaves out the hyperfine field of that order, which would split it.", "The remaining notes are on the crystal's structure and ground state.", "The ground state's moments on neptunium are the spins alone, without the orbital moments that spin–orbit coupling brings. The real moments on neptunium, and their order, may be quite different, or they may vanish.", "With spin–orbit coupling a gap in r²SCAN+U is usually too narrow, so it needn't be nearer the real one than the gap without.", "r²SCAN+U can choose the wrong magnetic order, or give one to a crystal that really has none."], "caution": "Some of these results are doubtful; see the notes after them.", "values": {"sites": {"K1": {"Vzz_1e21_V_per_m2": 1.82, "asymmetry": 0.46, "Vzz_axis": "along b", "isotope": "39K", "quadrupole_coupling_size_MHz": 2.66, "highest_NQR_line_MHz": 1.37}, "K2": {"Vzz_1e21_V_per_m2": 2.05, "asymmetry": 0.31, "Vzz_axis": "at 70° to its shortest bond (to O)", "isotope": "39K", "quadrupole_coupling_size_MHz": 2.99, "highest_NQR_line_MHz": 1.52}, "Np1": {"Vzz_1e21_V_per_m2": null}, "Np2": {"Vzz_1e21_V_per_m2": null}, "O1": {"Vzz_1e21_V_per_m2": 3.2, "asymmetry": 0.35, "isotope": "17O", "quadrupole_coupling_size_MHz": 1.98, "highest_NQR_line_MHz": 0.581}, "O2": {"Vzz_1e21_V_per_m2": 3.82, "asymmetry": 0.03, "isotope": "17O", "quadrupole_coupling_size_MHz": 2.37, "highest_NQR_line_MHz": 0.71}, "O3": {"Vzz_1e21_V_per_m2": 3.92, "asymmetry": 0.83, "isotope": "17O", "quadrupole_coupling_size_MHz": 2.43, "highest_NQR_line_MHz": 0.66}}}, "structure": {"cell": {"a": 8.068, "b": 11.083, "c": 8.152}, "sites": [["K", "4a", 0, 0, 0], ["K", "4c", 0.25, 0.25, 0.25], ["Np", "4b", 0, 0, 0.5], ["Np", "4d", 0.25, 0.25, 0.75], ["O", "4e", 0, 0.25, 0.8302], ["O", "8h", 0, 0.0802, 0.3028], ["O", "16j", 0.2018, 0.1216, 0.5782]], "relaxed_in": "r²SCAN+U (U = 1 eV on Np)", "starting_structure": "a calculated one from the Alexandria database"}, "ground_state": {"method": "r²SCAN+U", "program": "dft", "energy_above_hull_meV_per_atom": 0, "magnetic_order": "ferrimagnetic"}, "notes_on_the_results": {"notes": ["In 10²¹ V/m², Vzz comes out as +74.4 (asymmetry 0.39) at Np1 and +5.62 (asymmetry 0.99) at Np2. That isn't given as a value, since the f shell may be partly filled, and this calculation can't be relied on for which of its orbitals are filled.", "Where the asymmetry is near 1, Vzz's sign and axis say little.", "The remaining notes are on the crystal's structure and ground state.", "The electrons with a U may settle in several states, and this is the lowest that a search found in this cell."]}, "run_times": {"this_property": ["r²SCAN+U single point with electric field gradients (22 atoms, 128 k-points, spin-polarised): 54 s on 16 vCPUs (Intel Xeon)."]}}